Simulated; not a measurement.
{"formula": "Fe15O16", "space_group": "C2/m", "property": "band gap and magnetic moments under pressure", "method": {"name": "r²SCAN+U (U = 2.5 eV on Fe), from cells of slightly less and more volume with the shape and atoms relaxed, at 0 K", "program": "dft", "known_error": "In our tests of r²SCAN on nine mostly stiff crystals without moments, the gap's dE/d ln V was on average 1.0 eV from the measured one and its dE/dP 7 meV per GPa, though a soft crystal's error per GPa can be many times that, and those tests say nothing of a magnet's slopes."}, "notes": ["The remaining notes are on the crystal's structure and ground state.", "In our tests on oxides, the gap in r²SCAN with a U missed measured ones by 0.5 eV on average, and was about as often too wide as too narrow.", "r²SCAN+U can choose the wrong magnetic order, or give one to a crystal that really has none.", "With a U, an order of the d orbitals can distort a crystal far more than it really does."], "caution": "Some of these results are doubtful; see the notes after them.", "values": {"gap_slope_with_pressure_meV_per_GPa": -7.8, "gap_slope_with_log_volume_eV": 1.25, "least_direct_gap_slope_with_log_volume_eV": 1.43, "log_moment_slope_with_log_volume": 0.12, "hydrostatic_bulk_modulus_GPa": 159}, "structure": {"cell": {"a": 10.532, "b": 6.138, "c": 10.669, "beta": 107.6}, "sites": [["Fe", "2a", 0, 0, 0], ["Fe", "2b", 0, 0.5, 0], ["Fe", "2c", 0, 0, 0.5], ["Fe", "4e", 0.25, 0.25, 0], ["Fe", "4i", 0.246, 0, 0.7447], ["Fe", "4i", 0.2495, 0, 0.2338], ["Fe", "4i", 0.3173, 0, 0.467], ["Fe", "8j", 0.0026, 0.249, 0.2557], ["O", "4i", 0.1157, 0, 0.8568], ["O", "4i", 0.1257, 0, 0.3806], ["O", "4i", 0.3801, 0, 0.12], ["O", "4i", 0.3845, 0, 0.6513], ["O", "8j", 0.1299, 0.2392, 0.1189], ["O", "8j", 0.1322, 0.2614, 0.6268]], "relaxed_in": "r²SCAN+U (U = 2.5 eV on Fe)", "starting_structure": "a calculated one from the Materials Project"}, "ground_state": {"method": "r²SCAN+U", "program": "dft", "energy_above_hull_meV_per_atom": 57, "band_gap_eV": 1.43, "magnetic_order": "ferrimagnetic"}, "notes_on_the_results": {"notes": ["With 2% less and more volume (steps of 0.02 in ln V), and the shape and atoms relaxed, in the same magnetic order, the pressure changes by +3.35 and −3.03 GPa, which is a bulk modulus of 159 GPa. Each 1% of volume changes a by 0.31%, b by 0.43% and c by 0.26%, and the angles too.", "The r²SCAN+U gap changes by −26 meV when squeezed and by +24 meV when stretched, so dE/d ln V is 1.25 eV and dE/dP is −7.8 meV per GPa.", "The least direct gap changes by −29 meV when squeezed and by +29 meV when stretched, so its dE/d ln V is 1.43 eV and its dE/dP is −8.9 meV per GPa.", "The integral of the spin density's size, which is 1.87 μB per atom, changes by −0.25% when squeezed and by +0.24% when stretched, so d ln m/d ln V is 0.12. The net moment doesn't change.", "A small strain leads to a lower energy, so the structure may be unstable, and these results are for it with its symmetry kept.", "The remaining notes are on the crystal's structure and ground state.", "The crystal's relaxation began in space group R-3m with 31 atoms in the primitive cell, and didn't keep that symmetry.", "The lowest calculated mixture of competing phases rests on the fitted energy of Fe, with which that metal's compounds are usually off by 0.1 eV for each of its atoms, and seldom by over 0.3. Alloys and other metal-rich compounds of Fe are left out in r²SCAN+U, and one of them might lower the mixture."]}, "run_times": {"this_property": ["r²SCAN+U relaxation in a fixed cell, 7 runs (31 atoms, 108 k-points, spin-polarised): from 61 s (2 steps) to 5.4 min (5 steps) on 16 vCPUs, summing to 17 min.", "r²SCAN+U single point with band energies, 3 runs (31 atoms, 108 k-points, bands at 46 k-points, spin-polarised): 34 to 49 s each on 16 vCPUs (AMD EPYC), summing to 2.1 min.", "Together these used 5.1 vCPU-hours."]}}